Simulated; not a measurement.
{"formula": "Nb3Ge", "space_group": "Pm-3n", "property": "relaxed structure and ground state", "method": {"name": "SCAN", "program": "VASP 6.6.1", "in_general": "The crystal is relaxed with density functional theory in VASP, a plane-wave PAW code, using SCAN, a meta-GGA functional, with spin. DFT starts from a learned potential's guess (PET-MAD or PET-OMat) where that lies near the starting structure, and from the starting structure too where the guess goes far. A few collinear magnetic orders are tried wherever a moment survives, and the relaxation keeps the starting symmetry unless such an order lowers it. All this is at 0 K, for perfectly ordered crystals, without zero-point energy, spin–orbit coupling, a Hubbard U or long-range dispersion forces. VASP gives the energies, forces and stresses, and our own optimiser moves the atoms and the cell, with the stress corrected for the finite cutoff."}, "values": {"volume_Å3_per_atom": 16.89, "density_g_per_cm3": 8.63, "formation_energy_eV_per_atom": -0.363, "band_gap_eV": 0.0, "magnetic_order": "none"}, "structure": {"cell": {"a": 5.132}, "sites": [["Nb", "6c", 0.25, 0, 0.5], ["Ge", "2a", 0, 0, 0]], "relaxed_in": "SCAN", "starting_structure": "a calculated one from the Materials Project", "before_relaxation": {"space_group": "Pm-3n", "cell": {"a": 5.172}, "sites": [["Nb", "6c", 0.25, 0, 0.5], ["Ge", "2a", 0, 0, 0]]}}, "notes_on_the_results": {"notes": ["Relaxed Nb₃Ge: space group Pm-3n, 8 atoms in the primitive cell, 16.89 Å³ per atom, 8.63 g/cm³", "Neighbours: Nb has 10 Nb (2 at 2.57 and 8 at 3.14 Å) and 4 Ge at 2.87 Å. Ge has 12 Nb at 2.87 Å [icosahedron].", "Formation energy: −0.363 eV per atom, from bcc Nb (space group Im-3m) and Ge (space group Fd-3m).", "Magnetism: no moments. No lower state came from starting with parallel or opposed spins.", "Band gap (SCAN): none, so it is a metal. The density of states at the Fermi level, averaged over about 0.1 eV, is 1.56 per eV per atom."]}, "run_times": {"this_calculation": ["VASP, SCAN single point, 6 runs (8 atoms): from 2.5 min (256 k-points, light settings) to 21 min (256 k-points, spin-polarised, light settings) on 4 vCPUs (Intel Xeon), summing to 71 min.", "VASP, SCAN single point, 3 runs (16 atoms, 128 k-points, spin-polarised, light settings): 9.2 to 23 min each on 16 vCPUs (Intel Xeon), summing to 54 min.", "The learned potential PET-OMat, finite-difference Hessian to precondition DFT's relaxation (8 atoms): 9 s on 4 vCPUs (AMD EPYC).", "VASP, SCAN relaxation (8 atoms, 128 k-points, 3 steps): 3.2 min on 16 vCPUs (Intel Xeon).", "VASP, SCAN single point with band energies (8 atoms, 500 k-points, bands at 44 k-points): 3.2 min on 16 vCPUs (Intel Xeon).", "Together these used 21 vCPU-hours."]}}